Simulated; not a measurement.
{"fragment": "AlH3(N(CH3)3)", "formula": "AlC3H12N", "covered_by": "I*, 6 in the cell, or 5.3 a nm²", "face": "Mo(110)", "about": "Part of a network of reactions for the thermal atomic layer deposition of Mo on itself. The slab was cut from the crystal at rev-vdW-DF2's lattice (a = 3.149 Å), and is 6.7 Å thick, with its lowest 50% of atoms held. In rev-vdW-DF2's tests of this slab with Cl, CO and an adatom, a finer k-mesh than the energies' moved an energy of adsorption by up to 0.03 eV (1.5%), a wider cell (where the site was the same) by 0.02 eV (0.8%), and more held layers by 0.02 eV (0.9%), where the percentages are of those energies' mean size. ", "method": "Plane-wave PAW DFT in our DFT code. rev-vdW-DF2 made the structures and vibrations, from starts that learned potentials proposed, and r²SCAN+rVV10, optB88-vdW and RPBE are single points on those structures. optB88-vdW is close kin to rev-vdW-DF2, so their agreement shows little. RPBE has no dispersion, so it binds large fragments too weakly, to the slab and to each other. A star marks what is adsorbed. Energies are electronic, with no zero-point energy unless they say so. PET-MAD ran with D3 dispersion. The slab is Mo64, with its lowest 32 atoms held, in a cell of 1.12 nm² by 27.5 Å, with a dipole correction. Its k-mesh is 2×2 shifted for structures and 3×3 for energies, which are extrapolated from a Gaussian smearing of 0.2 eV. Each energy had a search for lower electronic states. rev-vdW-DF2's also tested for a magnet, and the other methods have spin only where it found one. In a bond or a structure the slab's atoms are marked (s) and the layer's (l), and z is from the slab's highest atom under the layer alone. Atoms count as bonded within 1.22 times the sum of their covalent radii plus 0.1 Å, and hollows of different stacking aren't told apart. Wavenumbers are with the slab held still, so by the reduced mass the stretch of a bond to one of its atoms is too low, by up to about half where that atom is much the lighter. The layer is held still too, so the stretch of a heavy atom's bond to one of its light atoms can be several times too low. The layer's copies are spectators, and whatever the equation names is added to them. Every structure has that same count, which stay whole on the slab but are arranged anew, and its energy is taken against the layer alone, as its own search arranged it, which needn't be the lowest way. What is added can squeeze the spectators into the rest of a small cell, which can cost more than on a wide face at this coverage. Only a metal atom that is added, bare or in a complex, may bond to spectators, and not if one of its ligands is their like. Any other bond to one counts as another species, and so as another step. Whether such a layer would form, or last at a process's temperature, isn't tested here.", "the_layer_alone_in_rev-vdW-DF2": {"copies_by_their_bonds": {"I to 3 Mo": 6}}, "known_errors": ["Against 9 binding energies of H, O and small molecules on Ru, Rh and Ir, derived from measurements, the mean absolute error was 0.33 eV (29% of the mean size) in rev-vdW-DF2, 0.49 (43%) in r²SCAN+rVV10, 0.33 (29%) in optB88-vdW and 0.29 (25%) in RPBE. In rev-vdW-DF2, all of them were too strong. RPBE's error is mostly that of NH₃ and two alkanes, which it binds too weakly or not at all. In rev-vdW-DF2, 7 differences between them of over 0.2 eV (0.61 on average) were 25% off, and 100% had the right sign. So rev-vdW-DF2 missed our pass mark (0.2 eV and 25%, with differences under 50% off and 85% right in sign). Trends between faces are barely tested. No measured case had a halogen, a precursor or a large ligand, or was on Mo or a compound.", "In all 26 whole reactions that were checked against tabulated enthalpies (of metal halides, carbonyls and RuO₄), all four methods put the way from the gaseous precursor to the film too far uphill, by a mean 1.6 to 1.9 eV a molecule (47% to 57% of the mean size). Their spread doesn't show this error, and how it's shared among the steps is unknown.", "That check is of clean faces. Among spectators only two values were checked, water's binding among O on Ru and CO's barrier to burning among O on Rh (with 0.44 of a layer, against the measured 0.5), and the mean absolute error was 0.18 eV (20% of the mean size) in rev-vdW-DF2, 0.33 (37%) in r²SCAN+rVV10, 0.18 (21%) in optB88-vdW and 0.27 (30%) in RPBE. These are too few for a pass.", "A lower arrangement may exist. A fragment that is no step's reactant has seldom had such a start.", "Of 161 random states and tops on covered faces, a search twice as long from another seed found one lower by over 0.1 eV for 29 (18%), by 1.12 eV at most, and only a higher one for 25. It found one for 1 of the 2 that had none.", "In 14 random cases with no spin in the narrower cells, VASP's r²SCAN+rVV10 gave the saddles' heights over their two ends within 0.008 eV of this program's on average (1.0% of their mean size), and 0.04 eV at worst."], "search": "The learned potential PET-MAD relaxed 56 starts, and then 32 changes to the lowest. The starts brought the free molecule down onto the layer or into a hole in it, or took its poses from the clean face, so a lower form may lie behind a barrier. One more lay on top of the layer, with its bonds held until DFT took over. Some were set aside, as it broke up (11 starts). Another learned potential relaxed the lowest again. DFT relaxed 6 of the proposed structures.", "reaction": "AlH3(N(CH3)3)(g) → AlH3(N(CH3)3)*", "its_energy_eV": {"covered": {"rev-vdW-DF2": -2.44, "r²SCAN+rVV10": -2.76, "optB88-vdW": -2.4, "RPBE": -0.98, "range": "1.78 eV, 83% of their mean size (0.36 eV without RPBE)", "signs": "agree"}, "clean": {"rev-vdW-DF2": -3.54, "r²SCAN+rVV10": -3.95, "optB88-vdW": -3.43, "RPBE": -2.6}}, "rise_from_the_clean_face_eV": {"rev-vdW-DF2": 1.1, "r²SCAN+rVV10": 1.2, "optB88-vdW": 1.03, "RPBE": 1.62, "range": "0.59 eV, 48% of their mean size (0.17 eV without RPBE)", "signs": "agree"}, "entrance": "PET-MAD pressed the molecule through the layer onto the slab and lifted it off in several ways, and DFT relaxed only the highest point of the lowest one or two, with the height of its centre held and springs that keep its bonds from stretching far, which can raise it. A point whose layer then moved by over 0.8 Å is passed over, so the easiest way in may be lower. It lay 2.9 Å from the slab, and at -0.30 eV against the free molecule in rev-vdW-DF2. So no clear barrier over the gas was seen, but the potential may hide one further in.", "in_rev-vdW-DF2": {"bonded": "Al to 3 Mo; H to 1 Mo (×3)", "bonded_on_the_clean_face": "Al to 3 Mo; H to 1 Mo (×3)", "bonds_to_the_slab_Å": {"Al1–Mo(s)": [2.61, 2.62, 2.69], "H15–Mo(s)": [1.86], "H16–Mo(s)": [1.85], "H17–Mo(s)": [1.83]}, "own_bonds_Å": {"Al1–N6": 2.04, "C2–N6": 1.49, "N6–C7": 1.49, "N6–C11": 1.49, "Al1–H15": 1.77, "Al1–H16": 1.75, "Al1–H17": 1.78}, "bader_charge_e": 0.08, "bader_charges_e": {"Al1": 1.98, "C2": 0.27, "N6": -1.14, "C7": 0.27, "C11": 0.26}, "work_function_eV": {"the_layer_alone": 4.17, "with_it": 3.34}, "wavenumbers_cm-1": "68 82 93 142 154 181 248 249 287 302 308 323 388 410 418 435 529 582 801 967 971 1037 1086 1089 1123 1149 1219 1222 1223 1234 1380 1393 1394 1424 1425 1430 1434 1441 1452 1453 1461 1526 2924 2926 2933 3009 3010 3013 3035 3037 3040", "to_the_nearest_spectators_Å": ["H14–I(l) 3.04", "H16–I(l) 3.20", "H5–I(l) 3.60"], "structure_Å": "Al1 0.00 0.00 1.94; C2 1.50 0.62 4.35; H3 1.60 0.59 5.45; H4 2.33 0.07 3.89; H5 1.53 1.66 4.00; N6 0.20 0.00 3.96; C7 0.15 -1.40 4.48; H8 -0.82 -1.85 4.21; H9 0.27 -1.39 5.57; H10 0.96 -1.99 4.02; C11 -0.91 0.78 4.58; H12 -0.80 0.77 5.68; H13 -1.87 0.34 4.30; H14 -0.87 1.82 4.22; H15 -1.46 0.99 1.79; H16 -0.47 -1.68 1.77; H17 1.35 1.14 1.75; Mo(s) -0.53 -1.60 -0.08; Mo(s) -1.49 1.00 -0.07; Mo(s) 1.34 0.99 -0.07; I(l) -1.05 4.15 2.28; I(l) -1.01 -4.80 2.24; I(l) 2.60 4.73 2.46"}, "doubts": ["Some of these results are doubtful; see the notes after them."], "notes_on_the_results": {"doubts": ["On PET-MAD 11 of 56 starts of AlH3(N(CH3)3)* broke up, so it may split where it reaches the slab, as most of those starts put it in a ready hole in the layer. Its state is only the lowest that stayed whole.", "In rev-vdW-DF2 1 of 3 starts of AlH3(N(CH3)3)* on the clean face didn't stay as they were. The lowest of those became AlH2(N(CH3)3)* + H*, 0.11 eV above the given state, which may be short-lived.", "On PET-MAD 71 of 112 starts of AlH3(N(CH3)3)* on the clean face broke up, so it may split as it lands. Its state is only the lowest that stayed whole."]}, "run_times": ["a search for a fragment's layers with the learned potential PET-MAD (74 atoms): 528 s on 16 vCPUs (AMD EPYC).", "anneals by molecular dynamics, and relaxations with a learned potential, and not DFT (70 atoms): 91 s on one shared H100.", "relaxations with a learned potential, and not DFT, 2 runs (70 to 87 atoms): 1 to 2 s each on one shared H100.", "rev-vdW-DF2 relaxation of a slab in our DFT code, 10 runs (70 to 87 atoms): 46 to 495 s each on 16 vCPUs (AMD EPYC, Intel Xeon).", "rev-vdW-DF2 single point on a slab in our DFT code, with a search for lower electronic states, 5 runs (70 to 87 atoms): 26 to 756 s each on 16 vCPUs (AMD EPYC, Intel Xeon).", "a search for a fragment's poses with the learned potential PET-MAD (81 atoms): 736 s on 16 vCPUs (Intel Xeon).", "a search for a fragment's poses among spectators with the learned potential PET-MAD (87 atoms): 761 s on 16 vCPUs (AMD EPYC).", "r²SCAN+rVV10 single point on a slab in our DFT code, with a search for lower electronic states, 3 runs (70 to 87 atoms): 168 to 547 s each on 16 vCPUs (AMD EPYC, Intel Xeon).", "optB88-vdW single point on a slab in our DFT code, with a search for lower electronic states, 3 runs (70 to 87 atoms): 52 to 97 s each on 16 vCPUs (AMD EPYC, Intel Xeon).", "RPBE single point on a slab in our DFT code, with a search for lower electronic states, 3 runs (70 to 87 atoms): 54 to 98 s each on 16 vCPUs (AMD EPYC, Intel Xeon).", "rev-vdW-DF2 force constants of an adsorbate by finite differences in our DFT code, 3 runs (87 atoms): 749 to 1,651 s each on 16 vCPUs (AMD EPYC, Intel Xeon).", "rev-vdW-DF2 relaxation with a molecule's height held in our DFT code, with the learned potential PET-MAD choosing the steps, 2 runs (87 atoms): 110 to 133 s each on 16 vCPUs (AMD EPYC)."]}